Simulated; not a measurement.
{"formula": "RbPuO3(SeO3)", "space_group": "P1", "property": "Bader charges", "method": {"name": "r²SCAN+U (U = 1 eV on Pu), with Bader's analysis of the density", "program": "our DFT code", "known_error": "In our tests on over 100 crystals, our DFT code's and VASP's mean charges of an element differed by 0.01 e in the median, and by about 0.3 e at most, in perchlorates, where our DFT code's match a calculation with all the electrons."}, "notes": ["Sites are numbered by element in the order of the structure's list, and are given only where an element's atoms differ by 0.05 e or more.", "A Bader charge is not an oxidation state: in a salt it's usually smaller, and in an alloy it also counts how the atoms share the space.", "Our own script averages the atoms' charges, and gives any maximum of the density on a bond between two like atoms of a non-metal or metalloid to those atoms.", "The values leave out spin–orbit coupling.", "The remaining notes are on the crystal's structure and ground state.", "With spin–orbit coupling a gap in r²SCAN+U is usually too narrow, so it needn't be nearer the real one than the gap without.", "r²SCAN+U can choose the wrong magnetic order, or give one to a crystal that really has none."], "caution": "The crystal's structure or ground state is in some doubt; see the notes after the results.", "values": {"mean_charges_e": {"Rb": 0.92, "Pu": 2.76, "Se": 2.07, "O": -0.96}, "charges_of_unlike_sites_e": {"O1": -1.05, "O2": -1.11, "O3": -1.12, "O4": -0.82, "O5": -0.83, "O6": -0.82}, "mean_basin_volumes_Å3": {"Rb": 28.4, "Pu": 14.3, "Se": 15.5, "O": 18.2}}, "structure": {"cell": {"a": 5.86, "b": 5.634, "c": 6.185, "alpha": 88.97, "beta": 60.08, "gamma": 89.7}, "sites": [["Rb", "1a", 0, 0, 0], ["Pu", "1a", 0.6585, 0.5231, 0.6698], ["Se", "1a", 0.2599, 0.5391, 0.4184], ["O", "1a", 0.0252, 0.7143, 0.3925], ["O", "1a", 0.034, 0.3621, 0.6564], ["O", "1a", 0.366, 0.719, 0.5688], ["O", "1a", 0.4039, 0.3304, 0.9178], ["O", "1a", 0.6208, 0.7394, 0.8917], ["O", "1a", 0.7059, 0.3234, 0.4312]], "relaxed_in": "r²SCAN+U (U = 1 eV on Pu)", "starting_structure": "a calculated one from the Alexandria database"}, "ground_state": {"method": "r²SCAN+U", "program": "our DFT code", "energy_above_hull_meV_per_atom": 205, "magnetic_order": "ferromagnetic", "kind_of_order_is_decided_in_this_method": false}, "notes_on_the_results": {"notes": ["The basins leave out 5% of the cell, where the density is under 0.001 electrons per bohr³.", "The remaining notes are on the crystal's structure and ground state.", "The ground state's moments on plutonium are the spins alone, without the orbital moments that spin–orbit coupling brings. The real moments on plutonium, and their order, may be quite different, or they may vanish.", "The magnetic order is undecided, since the lowest states are too close to rank with confidence.", "The gap depends on the order: in r²SCAN+U and on the same k-points, another state, with opposed spins and no net moment, has a gap that is 0.06 eV wider."]}, "run_times": {"this_property": ["Our DFT code, r²SCAN+U single point with Bader charges (9 atoms, 240 k-points, spin-polarised): 45 s on 16 vCPUs (Intel Xeon)."]}}